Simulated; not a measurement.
{"film": "amorphous Ga₂O₃", "defect": "an oxygen vacancy", "series": "Oxygen vacancies in amorphous Ga₂O₃, from site to site", "method": "Plane-wave PAW DFT in our DFT code, at the one k-point (¼, ¼, ¼) and at the film's own fixed lattice. r²SCAN found the structures, with the middle of a smooth cutoff at 330 eV in the searches and then at 540 eV. HSE06, DD-PBE0 and HISS are single points at those structures, at 510 eV. DD-PBE0 has 1/ε∞ = 0.307 of exact exchange, by the film's calculated ε∞, and HISS is a double range-separated hybrid. An even number of electrons was relaxed without spin, and then tested for a lower magnetic state in r²SCAN, but in the hybrids only at saddles with a narrow gap. \"HSE06, relaxed\" is no single point, but has each structure converged again in HSE06. At each charge DFT relaxed starting structures about the site, and for a full shell that stayed there a learned potential proposed more. The lowest form at the site was taken, which needn't be the lowest in the cell. Where hops were searched, it then settled, step by step, into any lower minimum that it reaches with its electrons kept, either over less than 0.2 eV or, if that minimum is no hop away, by a way no higher than its lowest hop. Values are for the settled form unless they say otherwise. A vacancy lies at that O site of the perfect film which is left over when all O are matched to those by the least movement, so it can move while trapped electrons stay on some of the same metals. An ionised one often settles at another site, and its main level then includes that move. Annealing, which wasn't done, would let an ionised one find lower sites and the glass close up further about it, and so raise its levels. A formation energy has the Fermi level at the conduction edge, counts O from ½O₂ and H from ½H₂ at rest, and has Kumagai and Oba's correction for a charge's images. A level (q/q′) is the Fermi level at which those charges tie. Levels are counted from the same method's conduction edge in the perfect cell, with its atoms at rest, so a negative one is in the gap and a positive one in the band. That edge is at Γ, from a 2×2×2 mesh. Electrons that spread over more than a quarter of the atoms are the band's, and give no value. Atoms' shares and charges, lengths and harmonic wavenumbers are r²SCAN's. A free energy adds the ideal gas and three modes for each atom that comes or goes, and no other change in the film's vibrations or edges. To see whether the glass itself had relaxed, each full shell's form was undone, with any missing O put back in the best of up to 25 holes. A form one hop away wasn't, and may include such a gain. It's the end of one of the lowest few hops, and others may end lower. In, Ga and Zn count as bonded to O within 2.65, 2.35 and 2.5 Å, and to H within 2.45, 2.2 and 2.25. A bond to O is broken or made if it passes that by 0.15 Å on both sides. Coordinates are in Å from the O, the vacant site, the H or the middle of two H.", "film's_making": "The film is modelled by 8 cubic, periodic and stoichiometric cells of 180 atoms, with no surface and no hydrogen of their own. A learned potential cooled each from a melt, at 10 K/ps from 1,900 to 700 K, at no pressure. r²SCAN relaxed the cells to zero pressure, though a cube keeps a shear stress of about 1 GPa, and aged them: it put a vacancy (neutral, and +2) or a proton at each O, or a hydride beside each metal atom, relaxed, undid that and relaxed again, and kept any form that was over 0.04 eV lower with no O–O or metal–metal bond. A wider search can still find lower ones. A sputtered or ALD film isn't made so, and its structure may differ.", "known_errors": "At 34 sites r²SCAN's search was repeated with twice the effort and another seed. Of their 60 forms, 49 kept their energy within 0.05 eV. Seven came out lower, by up to 0.4 eV (about 30% of r²SCAN's gap), and four higher, by up to 0.75. Forms in five compositions were relaxed again in cells eight times as large, in r²SCAN at the lower cutoff and with no new search. Some bare vacancies then gave their electrons to the band, and fell by 0.4 to 1.5 eV (30% of r²SCAN's gap or more), so the small cell can hold forms that a film wouldn't. They were all three neutral ones whose filled level lay within 0.3 eV of the conduction edge, three of 13 from there to 0.7, and seven of nine at +1 within 0.6, but none of 13 deeper forms. With electrons kept at the defect, 39 levels moved by 0.05 eV (root mean square; 4% of that gap), and 81 formation energies by 0.06, but 20 others, in which more than five atoms move over 0.5 Å, by 0.18 (15%). At the same structures, 16 r²SCAN levels differed in VASP by 0.04 eV, and 40 formation energies by 0.07 (root mean squares; 3 and 5% of the gap). From each method's conduction edge, 29 levels lay on average 0.57 eV higher in r²SCAN than in the RPA with G₀W₀'s edge, and 0.40 higher in HSE06 (19 and 14% of G₀W₀'s gap). DD-PBE0's and HISS's differed from the RPA's by 2 and 5% of it (root mean squares), though their gaps are 17% wider. Where the ionised vacancy barely stays at its site, how far it settles depends on the search. ", "lab_check": "We found no measured thermodynamic level or formation energy of this defect in an amorphous film, so those and their trends with composition are unchecked. In crystalline ZnO, each method makes the vacancy deep, with no stable +1 charge, as is observed. Its filled level's depth there was 32% (1.0 eV) less than its absorption peak's energy in HSE06, which misses our bar of 0.8 eV, and 9 to 11% less in DD-PBE0 and HISS. With no bar set, 53 neutral vacancies' filled levels in amorphous InGaZnO₄ were compared with the mean optical depths of states in two sorts of transistor, which were put down to vacancies only by comparison with DFT. On average HSE06's were 17 and 31% too shallow, DD-PBE0's 36 and 13% too deep, and HISS's within 15%. HSE06's gap of amorphous InGaZnO₄ is 21% under measured ones, and DD-PBE0's and HISS's are 8 to 9% over.", "cell": {"atoms": "Ga72 O108", "side_Å": 12.82, "film's_density_g/cm³": 5.26}, "site": "cell 4, site 168 (Ga3), an O that was chosen at random, apart from its cell's others", "that_O_in_the_perfect_film": {"its_metals_(and_how_many_O_each_has)": "Ga at 1.82 Å (4 O), Ga at 1.92 Å (5 O), Ga at 2.01 Å (5 O)", "Bader_charge_e": -1.32, "electron's_potential_energy_over_the_mean_at_O_eV": 0.08, "atoms_within_3.5_Å_xyz": "O 0.00 0.00 0.00; Ga -1.69 -0.18 0.67; Ga 0.75 -0.87 -1.54; Ga 1.48 0.60 1.22; O 1.88 1.82 -0.18; O 1.65 -1.23 1.81; O 2.60 -0.61 -0.92; O 0.88 -2.64 -0.78; O -2.86 0.29 -0.88; O -0.72 -1.47 -2.62; O -2.18 1.03 2.03; O 0.66 0.96 2.94; O -2.57 -1.78 0.61; O -1.15 -1.26 2.79; Ga 1.25 -2.89 1.07; O 1.36 -0.03 -3.15"}, "cell's_gap_eV": {"r²SCAN": 2.46, "HSE06": 3.62, "DD-PBE0": 4.93, "HISS": 4.68, "HSE06, relaxed": 3.64}, "calculated_static_permittivity_in_the_correction": 11.1, "charges": [{"charge": "+2", "starting_structures": "30, of which 3 went to another place or bonding", "film's_change": {"furthest_move": "Ga by 1.06 Å", "move_over_0.5_Å": "3 Ga and 2 O", "bonds_broken": "2 Ga–O", "bonds_made": "4 Ga–O"}, "atoms_within_3.5_Å_xyz": "O 1.37 -1.09 1.61; Ga 1.73 0.74 1.46; O 1.78 1.57 -0.20; Ga -2.19 -0.10 1.08; O -2.84 0.31 -0.66; Ga 1.15 -1.47 -2.29; O 2.62 -0.85 -1.19; O 0.84 -2.76 -0.88; O -1.29 -0.94 2.68; Ga 1.13 -2.81 1.00; O 0.75 0.97 3.02; O -2.64 -1.81 0.64; O -0.59 -1.63 -2.96", "formation_energy_eV": {"r²SCAN": 5.54, "HSE06": 5.82, "DD-PBE0": 6.91, "HISS": 6.82, "HSE06, relaxed": 5.85}, "of_which_the_images'_correction_in_r²SCAN_eV": 0.42, "a_lower_form_one_hop_away": {"hop": "the vacancy moves", "barrier_in_r²SCAN_eV": 0.64, "formation_energy_eV": {"r²SCAN": 2.94, "HSE06": 3.18, "DD-PBE0": 4.28, "HISS": 4.09, "HSE06, relaxed": 3.21}}}, {"charge": "+1", "starting_structures": "5, of which 1 gave electrons to the conduction band", "trapped_electrons": {"of_the_highest_filled_level": "Ga with 4 O has 47% (and gains 0.58 e)"}, "film's_change": {"furthest_move": "Ga by 1.01 Å", "move_over_0.5_Å": "2 Ga and 1 O", "bonds_broken": "1 Ga–O", "bonds_made": "4 Ga–O"}, "trapped_electrons'_Kohn–Sham_level_eV": {"r²SCAN": -1.15, "HSE06": -1.77, "DD-PBE0": -2.92, "HISS": -2.46, "HSE06, relaxed": -1.77}, "formation_energy_eV": {"r²SCAN": 5.13, "HSE06": 5.26, "DD-PBE0": 5.87, "HISS": 5.98, "HSE06, relaxed": 5.28}, "of_which_the_images'_correction_in_r²SCAN_eV": 0.09}, {"charge": "0", "starting_structures": "24, of which 1 gave electrons to the conduction band", "trapped_electrons": {"of_the_highest_filled_level": "Ga with 3 O has 26% (and gains 0.78 e), Ga with 4 O has 16% (and gains 0.47 e)", "closest_of_those_metals": "Ga–Ga at 2.63 Å, against 3.36 in the perfect film"}, "film's_change": {"furthest_move": "O by 1.19 Å", "move_over_0.5_Å": "1 O", "bonds_made": "1 Ga–O"}, "atoms_within_3.5_Å_xyz": "Ga -1.45 -0.21 0.41; Ga 0.47 -0.78 -1.30; O 1.81 1.65 0.03; Ga 1.80 0.66 1.58; O 1.57 -1.19 1.77; O 0.98 0.75 -2.35; O 2.51 -0.80 -1.08; O 0.72 -2.69 -0.79; O -2.01 0.93 1.93; O -2.91 0.29 -0.92; O -2.54 -1.71 0.64; O -0.59 -1.25 -2.90; Ga 1.21 -2.89 1.02; Ga 2.83 1.00 -1.43; O 0.76 0.98 3.10; O -1.11 -1.35 2.86", "trapped_electrons'_Kohn–Sham_level_eV": {"r²SCAN": -1.89, "HSE06": -2.65, "DD-PBE0": -3.8, "HISS": -3.34, "HSE06, relaxed": -2.67}, "formation_energy_eV": {"r²SCAN": 4.21, "HSE06": 4.01, "DD-PBE0": 4.1, "HISS": 4.32, "HSE06, relaxed": 4.01}}], "level_(+2/0)_from_the_conduction_edge_eV": {"r²SCAN": -0.66, "HSE06": -0.9, "DD-PBE0": -1.4, "HISS": -1.25, "HSE06, relaxed": -0.92}, "that_level_with_the_lower_forms_one_hop_away_eV": {"r²SCAN": 0.64, "HSE06": 0.42, "DD-PBE0": -0.09, "HISS": 0.12, "HSE06, relaxed": 0.4}, "stable_charge_at_the_conduction_edge,_before_any_hop": {"r²SCAN": "0", "HSE06": "0", "DD-PBE0": "0", "HISS": "0", "HSE06, relaxed": "0"}, "those_methods_agree_on_it": true, "levels_with_every_charge_at_the_chosen_site_eV": {"(+2/+1)": {"r²SCAN": -0.4, "HSE06": -0.56, "DD-PBE0": -1.04, "HISS": -0.83, "HSE06, relaxed": -0.57}, "(+1/0)": {"r²SCAN": -0.92, "HSE06": -1.25, "DD-PBE0": -1.77, "HISS": -1.66, "HSE06, relaxed": -1.27}}, "correlation_energy_U_there,_the_second_electron's_level_less_the_first's_eV": {"r²SCAN": -0.51, "HSE06": -0.69, "DD-PBE0": -0.73, "HISS": -0.83, "HSE06, relaxed": -0.7}, "notes": ["At charge +2, the film doesn't go back once the defect is undone, but in r²SCAN stays 0.19 eV over where it began.", "In r²SCAN, HSE06, HISS and relaxed HSE06, the other charge is the stable one after that hop."], "note_on_the_runs": "A run of rough relaxations has up to four, with the time of all and the steps of the longest.", "run_times": ["rough r²SCAN relaxations of a search, in our DFT code, 27 runs (179 to 180 atoms): 78 to 560 s each on 8 vCPUs (AMD EPYC).", "relaxations with a learned potential, and not DFT, 2 runs (179 atoms): 7 to 8 s each on one shared H100.", "r²SCAN relaxation and single point, in our DFT code, 4 runs (179 to 180 atoms): 230 to 334 s each on 8 vCPUs (AMD EPYC).", "single points in HSE06, DD-PBE0, HISS, with the search for lower states, in our DFT code, 4 runs (179 to 180 atoms): 46 to 73 s each on one H200.", "HSE06 relaxation and single point, in our DFT code, 4 runs (179 to 180 atoms): 18 to 42 s each on one H200.", "rough r²SCAN relaxations of a search, in our DFT code, 2 runs (179 atoms): 394 to 506 s each on 4 vCPUs (AMD EPYC).", "the molecule O₂ in each method, in our DFT code (2 atoms): 46 s on one H200.", "r²SCAN force constants by finite differences, in our DFT code (180 atoms): 229 s on 8 vCPUs (AMD EPYC).", "rough r²SCAN relaxations of a search, in our DFT code (180 atoms): 8 s on one H200.", "r²SCAN relaxation and single point, in our DFT code (180 atoms): 11 s on one H200.", "single points in r²SCAN, HSE06, DD-PBE0, HISS, with the search for lower states, in our DFT code (180 atoms): 122 s on one H200.", "single points in HSE06, with the search for lower states, in our DFT code (180 atoms): 39 s on one H200."]}